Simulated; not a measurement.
{"formula": "KYCu2As2", "space_group": "P-3m1", "property": "relaxed structure and formation energy", "method": {"name": "r²SCAN", "program": "dft", "known_error": "On compounds other than oxides and halides in our tests, it missed measured formation enthalpies by 0.06 eV per atom and volumes by 1.6% on average. Its competing phases and elements may have used any of our builds. Put on one zero, their energies agreed within 0.13 meV per atom in nine of ten, but about one magnetic run in fifty ended in another state."}, "notes": ["A learned potential took the relaxation's first steps, and DFT finished it. No distortion of lower symmetry was looked for, except any that an order of spins or orbitals brings, so the crystal may be unstable against one.", "The hull is built from a list of measured and predicted phases of these elements, in the same method. Most of those were relaxed by a learned potential and then loosely by DFT, which in a few left the potential's cell as it was.", "In our tests the cohesive energies of 22 transition metals missed by 0.4 eV per atom on average, and a compound carries its elements' errors in proportion.", "The states at the Fermi level are averaged over about 0.1 eV.", "Our list of phases has no other structure of this formula, so none was compared."], "structure": {"cell": {"a": 4.144, "c": 8.765}, "sites": [["K", "1a", 0, 0, 0], ["Y", "1b", 0, 0, 0.5], ["Cu", "2d", "1/3", "2/3", 0.2887], ["As", "2d", "1/3", "2/3", 0.7102]], "relaxed_in": "r²SCAN", "before_relaxation": {"source": "a calculated one from the Open Quantum Materials Database", "space_group": "P-3m1", "cell": {"a": 4.17, "c": 8.831}, "sites": [["K", "1a", 0, 0, 0], ["Y", "1b", 0, 0, 0.5], ["Cu", "2d", "1/3", "2/3", 0.2915], ["As", "2d", "1/3", "2/3", 0.7089]]}}, "values": {"formation_energy_eV_per_atom": -0.81, "energy_above_hull_meV_per_atom": 0, "cohesive_energy_eV_per_atom": 3.89, "band_gap_eV": 0.0, "states_at_fermi_level_per_eV_per_atom": 0.15, "unenhanced_sommerfeld_coefficient_mJ_per_K2_per_mol_of_atoms": 0.37, "density_g_per_cm3": 5.16, "volume_Å3_per_atom": 21.73, "magnetic_order": "none", "dimensions_of_bonding": 3, "is_polar": false, "nearest_neighbours_Å": {"Cu–As": 2.39, "Y–As": 3.02, "K–Cu": 3.48}, "neighbours": {"K": "6 Cu at 3.48 Å, 6 As at 3.49 Å and 6 K at 4.14 Å", "Y": "6 As at 3.02 Å and 6 Cu at 3.03 Å [YAs₆ octahedron, angles 87 to 93°]", "Cu": "3 As at 2.39 Å, 3 Y at 3.03 Å and 3 K at 3.48 Å [CuAs₃ trigonal plane]", "As": "3 Cu at 2.39 Å, 3 Y at 3.02 Å and 3 K at 3.49 Å"}, "lowest_mixture_of_other_formulas": [{"formula": "KAs", "space_group": "P2_12_12_1", "share_of_atoms": 0.333, "formation_energy_eV_per_atom": -0.592, "structure_is_from": "the Materials Project"}, {"formula": "YAs", "space_group": "Fm-3m", "share_of_atoms": 0.333, "formation_energy_eV_per_atom": -1.816, "structure_is_from": "the Materials Project"}, {"formula": "Cu", "share_of_atoms": 0.333}], "energy_above_that_mixture_meV_per_atom": -7}, "notes_on_the_results": {"notes": ["Through its 6 As, Y shares edges with 6 Y and 6 Cu, and corners with 6 Cu. Through its 3 As, Cu shares edges with 3 Y, and corners with 3 Y and 6 Cu (Cu–As–Cu 120°). That count leaves out K.", "The formation energy is relative to bcc K, hcp Y (ferromagnetic in r²SCAN, unlike the real metal; the moments lower that metal by about 40 meV per Y atom), fcc Cu and black As (not its usual form).", "The relaxed crystal is itself among the listed phases, one from Alexandria.", "No lower state came from starting with parallel spins.", "It has no gap, as the valence and conduction bands overlap, by at least 0.40 eV."]}, "run_times": {"relaxation_and_ground_state": ["The learned potential PET-MAD, first guess at the structure, which DFT may not use (6 atoms): 22 s on 4 vCPUs (AMD EPYC).", "r²SCAN single point, 5 runs (6 atoms): from 9 s (300 k-points, light settings) to 18 s (882 k-points) on 4 vCPUs (Intel Xeon), summing to 70 s.", "r²SCAN relaxation (6 atoms, 375 k-points, 5 steps): 18 s on 4 vCPUs (Intel Xeon).", "r²SCAN single point with band energies, 2 runs (6 atoms, 450 k-points): 17 s (bands at 19 k-points) and 33 s (bands at 212 k-points) on 4 vCPUs (Intel Xeon).", "r²SCAN single point with band energies (6 atoms, 450 k-points, bands at 639 k-points): 20 s on 16 vCPUs (Intel Xeon).", "Together these used 16 vCPU-minutes."]}}